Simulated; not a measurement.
{"formula": "BaGeSe2", "space_group": "C2/c", "property": "effective masses", "method": {"name": "r²SCAN+rVV10 without spin–orbit coupling or phonons, as the bare bands' conductivity masses, averaged over each edge's carriers at 300 K", "program": "Our DFT code and BoltzTraP2 26.3.1", "known_error": "In our tests against HSE06 with spin–orbit coupling, r²SCAN's mean masses were 8% off for the electrons of 12 semiconductors and 13% off for the holes of nine, which were mostly too light."}, "notes": ["A carrier's mass is the harmonic mean over directions.", "The distance to the next band is the least at one k-point, among the states within 0.1 eV of the edge.", "Coordinates of k are in the reciprocal axes of the conventional cell.", "The remaining notes are on the crystal's structure and ground state.", "The gap in r²SCAN+rVV10 is typically 20 to 30% too narrow, by our tests."], "structure": {"cell": {"a": 8.681, "b": 9.564, "c": 7.184, "beta": 121.39}, "sites": [["Ba", "4e", 0, 0.142, 0.25], ["Ge", "4e", 0, 0.5774, 0.25], ["Se", "8f", 0.2165, 0.4103, 0.2301]], "relaxed_in": "r²SCAN+rVV10", "starting_structure": "a calculated one from the Alexandria database"}, "values": {"electron_mass_mₑ": 0.51, "electron_masses_by_direction_mₑ": {"at 6° from a": 0.35, "along b": 0.36, "at 6° from the normal to the ab plane": 3.8}, "electron_density_of_states_mass_mₑ": 1.1, "effective_density_of_conduction_states_at_300_K_per_cm3": 3e+19, "conduction_bottom_at": "near k = (0.94, 0, −0.6)", "distance_to_the_next_conduction_band_eV": 0.0, "hole_mass_mₑ": 1.7, "hole_masses_by_direction_mₑ": {"along b": 1.2, "at 12° from the normal to the bc plane": 1.6, "at 12° from c": 3.0}, "hole_density_of_states_mass_mₑ": 2.4, "effective_density_of_valence_states_at_300_K_per_cm3": 9e+19, "valence_top_at": "near k = (0.09, 1, −0.08)", "distance_to_the_next_valence_band_eV": 0.12}, "ground_state": {"method": "r²SCAN+rVV10", "program": "our DFT code", "energy_above_hull_meV_per_atom": 154, "magnetic_order": "none"}, "repeats": [{"of": "a calculation of effective masses", "report": ["Carrier masses, on the structure that our DFT code relaxed, by BoltzTraP2 on VASP's bands in r²SCAN+rVV10 without spin–orbit coupling, whose gap is 1.76 eV. They are averaged over the carriers in all of a band edge's valleys at 300 K, with one relaxation time. Below, k is in the reciprocal axes of the conventional cell.", "Electrons, whose edge lies at a point near k = (0.94, 0, −0.6): 0.35 mₑ at 6° from a, 0.36 along b and 3.80 at 6° from the normal to the ab plane, with a harmonic mean of 0.51. Their density-of-states mass, with all bands and valleys, is 1.12 mₑ. At the edge's own wavevector, the next band lies 0.15 eV higher. Among the states within 0.1 eV of the edge, that vertical distance falls to zero.", "Holes, whose edge lies at a point near k = (0.06, 1, −0.08): 1.18 mₑ along b, 1.58 at 12° from the normal to the bc plane and 3.00 at 12° from c, with a harmonic mean of 1.66. Their density-of-states mass, with all bands and valleys, is 2.35 mₑ. At the edge's own wavevector, the next band lies 0.37 eV lower. Among the states within 0.1 eV of the edge, that vertical distance falls to about 0.12 eV.", "Each run chooses its own uniform k-mesh, which here has 245 points, so part of any difference from another run may be the mesh's."], "run_times": {"this_calculation": ["BoltzTraP2, band interpolation and Boltzmann transport (8 atoms, 4 bands, 569 irreducible k-points): 6 s on 4 vCPUs (AMD EPYC)."]}}], "run_times": {"this_property": ["Our DFT code, r²SCAN+rVV10 single point with band energies, 5 runs (8 atoms, 36 k-points): from 8 s (bands at 72 k-points) to 21 s (bands at 283 k-points) on 16 vCPUs (AMD EPYC), summing to 70 s.", "Our DFT code, r²SCAN+rVV10 single point with band energies (8 atoms, 36 k-points, bands at 1 k-point): 7 s on 4 vCPUs (AMD EPYC).", "BoltzTraP2, band interpolation and Boltzmann transport (8 atoms, 4 bands, 569 irreducible k-points): 6 s on 4 vCPUs (AMD EPYC).", "Together these used 20 vCPU-minutes."]}}